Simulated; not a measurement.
{"formula": "Rb4AgNp3O12", "space_group": "Im-3m", "property": "altermagnetism and spin splitting", "method": {"name": "r²SCAN+U (U = 1 eV on Np)", "program": "dft", "known_error": "Its classing of a given order agreed with a second analysis for all 137 antiferromagnets in our tests, so it is as sure as the calculated order and structure."}, "notes": ["These values belong to the calculated collinear order, which may well not be the real one, and another order would have others.", "In the calculated order, spins are opposed in all of the Np–Np pairs at 4.31 Å and in none at 6.09 Å. The real crystal's pattern can be another.", "The values leave out spin–orbit coupling.", "The remaining notes are on the crystal's structure and ground state.", "The moments on neptunium are the spins alone, without the orbital moment, which opposes the spin and is usually as large or larger. The real moments on neptunium, and their order, may be quite different, or they may vanish.", "r²SCAN+U can choose the wrong magnetic order, or give one to a crystal that really has none."], "caution": "The crystal's structure or ground state is in some doubt; see the notes after the results.", "structure": {"cell": {"a": 8.614}, "sites": [["Rb", "8c", 0.25, 0.25, 0.25], ["Ag", "2a", 0, 0, 0], ["Np", "6b", 0, 0.5, 0.5], ["O", "12d", 0.25, 0, 0.5], ["O", "12e", 0.2787, 0, 0]], "relaxed_in": "r²SCAN+U (U = 1 eV on Np)", "starting_structure": "a calculated one from the Alexandria database"}, "values": {"is_altermagnet": false, "largest_spin_moment_within_a_sphere_μB": 1.04}, "ground_state": {"method": "r²SCAN+U", "program": "dft", "energy_above_hull_meV_per_atom": 17, "magnetic_order": "antiferromagnetic"}, "notes_on_the_results": {"notes": ["It isn't an altermagnet, since a translation takes one spin's atoms to the other's, which makes the two spins' bands the same at every k-point. None of the orders that were searched is one.", "The remaining notes are on the crystal's structure and ground state.", "The ground state's Fermi level lies about 0.2 eV below a gap of about 1.7 eV, with 2 holes between them for every 40 atoms. A functional without exact exchange, or a high symmetry, can spread out a carrier that the real crystal traps.", "The crystal comes out as a metal with its U, which suits insulators: a U favours moments, and an order of charges or orbitals that would open a gap can be missed."]}}